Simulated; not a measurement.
{"formula": "TbNpPo4", "space_group": "Imm2", "property": "relaxed structure and formation energy", "method": {"name": "r²SCAN+rVV10", "program": "Our DFT code, and our DFT code for spin–orbit coupling", "known_error": "On compounds of Pa to Cm in our tests, with or without rVV10, it missed over 50 measured formation enthalpies by 0.07 to 0.08 eV per atom and 147 volumes by 2.2% on average."}, "notes": ["DFT took every step of the relaxation. No distortion of lower symmetry was looked for, except any that an order of spins or orbitals brings, so the crystal may be unstable against one.", "The values with spin–orbit coupling rest on a further run, with no atom moved and the spins started along c. All the others leave it out. With Pa to Cm we haven't tested the coupling's effect on the formation energy against measurement, and it can differ much between functionals and between programs.", "The hull is built from a list of measured and predicted phases of these elements, in the same method. Most of those were relaxed by a learned potential and then loosely by DFT, which in a few left the potential's cell as it was.", "The density takes Po's mass number as 209.", "The states at the Fermi level are averaged over about 0.1 eV.", "A label such as Po1 counts that element's sites, in the structure's order.", "Our list of phases has no other structure of this formula, so none was compared.", "Nearly all the compounds of Po from which the hull is built are copies of like elements' compounds, so a missing competing phase is likelier than usual.", "Tb is calculated as trivalent, with its 4f electrons held in the core, so their moment and levels are left out. Its PAW file is pslibrary's, regenerated with an added f projector that was set by agreement with VASP.", "A partly filled 5f shell has several states in r²SCAN, and a calculation can end in one that is up to 0.1 eV per atom above the lowest, with another gap and another ranking of the magnetic orders. In our tests, r²SCAN's volumes for metals with moments on uranium, plutonium or americium ran from 6% too small to 15% too large.", "The moments on neptunium are the spins alone, without the orbital moment, which opposes the spin and is usually as large or larger. The real moments on neptunium, and their order, may be quite different, and in many such metals they vanish.", "DFT can miss strong correlation in the 5f bands of neptunium, so the real states at the Fermi level may be quite different.", "r²SCAN+rVV10 can give a metal moments that are too large, or that the real one lacks, and can choose the wrong order."], "caution": "Some of these results are doubtful; see the notes after them.", "values": {"formation_energy_eV_per_atom": -1.014, "energy_above_hull_meV_per_atom": 24, "band_gap_eV": 0.0, "states_at_fermi_level_per_eV_per_atom": 0.37, "unenhanced_sommerfeld_coefficient_mJ_per_K2_per_mol_of_atoms": 0.87, "density_g_per_cm3": 10.16, "volume_Å3_per_atom": 33.55, "magnetic_order_without_4f_moments": "ferromagnetic", "kind_of_order_is_decided_in_this_method": false, "net_moment_without_4f_moments_μB_per_formula_unit": 3.67, "formation_energy_with_spin_orbit_eV_per_atom": -0.897, "band_gap_with_spin_orbit_eV": 0.0, "states_at_fermi_level_with_spin_orbit_per_eV_per_atom": 0.32, "dimensions_of_bonding": 3, "is_polar": true, "nearest_neighbours_Å": {"Po–Po": 3.14, "Tb–Po": 3.14, "Np–Po": 3.18}, "neighbours": {"Tb": "8 Po (2 at 3.14, 2 at 3.30 and 4 at 3.36 Å)", "Np": "8 Po (2 at 3.18, 2 at 3.32 and 4 at 3.36 Å)", "Po1": "2 Tb at 3.14 Å and 2 Np at 3.32 Å", "Po2": "2 Np at 3.18 Å and 2 Tb at 3.30 Å", "Po3": "2 Po at 3.14 and 3.19 Å, 2 Np at 3.36 Å and 2 Tb at 3.36 Å"}, "lowest_mixture_of_other_formulas": [{"formula": "Tb2Po3", "space_group": "Fddd", "share_of_atoms": 0.417, "formation_energy_eV_per_atom": -1.35, "structure_is_by_analogy": true}, {"formula": "NpPo3", "space_group": "Cmcm", "share_of_atoms": 0.333, "formation_energy_eV_per_atom": -0.74, "structure_is_by_analogy": true}, {"formula": "NpPo2", "space_group": "P4/nmm", "share_of_atoms": 0.25, "formation_energy_eV_per_atom": -0.915, "structure_is_by_analogy": true}], "energy_above_that_mixture_meV_per_atom": 24}, "structure": {"cell": {"a": 4.324, "b": 6.333, "c": 14.701}, "sites": [["Tb", "2a", 0, 0, 0], ["Np", "2a", 0, 0, 0.278], ["Po", "2b", 0, 0.5, 0.3453], ["Po", "2b", 0, 0.5, 0.9369], ["Po", "4d", 0, 0.2521, 0.639]], "relaxed_in": "r²SCAN+rVV10", "before_relaxation": {"source": "a guess, made by putting other elements into another crystal's structure, with its cell estimated from like compounds, by learned potentials and a fit to DFT's volumes", "space_group": "Imm2", "cell": {"a": 4.446, "b": 6.282, "c": 14.864}, "sites": [["Tb", "2a", 0, 0, 0], ["Np", "2a", 0, 0, 0.2779], ["Po", "2b", 0, 0.5, 0.3438], ["Po", "2b", 0, 0.5, 0.9335], ["Po", "4d", 0, 0.2521, 0.6414]]}}, "notes_on_the_results": {"notes": ["One compound that might be among its lowest competing phases, Np₂Po₃ (structure by analogy, space group I-42d, with 40 atoms in its primitive cell), went uncalculated, so the energy above the hull may be too low.", "The earlier builds can't add it with PAW files that hold 4f electrons in the core. The runs started from the ground state's moments, but not from its filling of the f orbitals, and may have ended in another. The run with the coupling was started afresh, and also from the state without it. The starts ended within 0.1 meV per atom of each other, and the first is given. The spins' common axis was held where it started, and another may be lower in energy.", "The formation energy is relative to hcp Tb (with weak ferromagnetic 5d moments in r²SCAN+rVV10; another order or stacking of that metal may lie slightly lower), α-Np and simple cubic Po.", "The relaxed crystal is itself among the listed phases, one built by analogy with a form of TbUTe₄.", "Formation energies here have false steps from one lanthanide to the next. The energy above the hull mostly cancels these steps. These calculations overstate the lanthanides' contraction.", "Polonium and neptunium have no stable isotopes, so this crystal is radioactive.", "The magnetic order is undecided, since the lowest states are too close to rank with confidence.", "A distortion to a lower symmetry shifts atoms by up to 0.03 Å, which is averaged out in the structure that is given."]}, "run_times": {"relaxation_and_ground_state": ["Our DFT code, r²SCAN+rVV10 single point, 3 runs (6 atoms, spin-polarised): from 2.0 min to 2.3 min (both of those: 240 k-points, light settings) on 4 vCPUs (Intel Xeon), summing to 6.4 min.", "Our DFT code, r²SCAN+rVV10 single point, 10 runs (spin-polarised): from 31 s (6 atoms, 288 k-points, light settings) to 5.9 min (12 atoms, 225 k-points) on 16 vCPUs, summing to 18 min.", "Our DFT code, r²SCAN+rVV10 relaxation, 6 runs (spin-polarised): from 4.6 min (6 atoms, 200 k-points, 10 steps) to 33 min (12 atoms, 108 k-points, 6 steps) on 16 vCPUs, summing to 71 min.", "Our DFT code, r²SCAN+rVV10 single point with band energies (6 atoms, 450 k-points, bands at 338 k-points, spin-polarised): 1.7 min on 16 vCPUs (AMD EPYC).", "Our DFT code, r²SCAN+rVV10 single point (6 atoms, 135 k-points, with the density of states on a finer mesh, spin-polarised): 3.3 min on 4 vCPUs (Intel Xeon).", "Our DFT code, r²SCAN+rVV10+SOC single point, 2 runs (6 atoms, 135 k-points, with the density of states on a finer mesh): 66 min (after an SCF without the coupling) and 2.1 h on 4 vCPUs (Intel Xeon).", "Together these used 38 vCPU-hours."]}}